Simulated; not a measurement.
{"formula": "Cs2InPuCl6", "space_group": "P2_1/c", "property": "relaxed structure and formation energy", "method": {"name": "r²SCAN+U (U = 1 eV on Pu)", "program": "dft", "known_error": "On 18 oxides and halides of Np and Pu in our tests, each left out of the fit of its elements' energies, it missed measured formation enthalpies by 0.04 eV per atom on average, but, partly against estimated enthalpies, it put some halides 0.05 to 0.27 too low."}, "notes": ["A learned potential took the relaxation's first steps, and DFT finished it. No distortion of lower symmetry was looked for, except any that an order of spins or orbitals brings, so the crystal may be unstable against one.", "The values with spin–orbit coupling rest on a further run, with no atom moved and the spins started along c. All the others leave it out.", "The hull is built from a list of measured and predicted phases of these elements, in the same method. Most of those were relaxed by a learned potential and then loosely by DFT, which in a few left the potential's cell as it was.", "The energies of the metals with a U, and of O₂, F₂ and Cl₂, each have a shift that is fitted to measured formation enthalpies.", "The density takes Pu's mass number as 244.", "A label such as Cl1 counts that element's sites, in the structure's order.", "The formation energy is relative to bcc Cs, tetragonal In, Pu's fitted energy and Cl₂'s fitted energy.", "Our list of phases has no other structure of this formula, so none was compared.", "The moments on plutonium are the spins alone, without the orbital moment, which opposes the spin and is usually as large or larger. The real moments on plutonium, and their order, may be quite different, or they may vanish. With five 5f electrons plutonium's real moment is about 1 μB at most, and with six it is zero, so a larger spin here doesn't mean a larger real moment.", "Plutonium has no stable isotope, so this crystal is radioactive.", "The formation energy isn't corrected for spin–orbit coupling.", "In our tests on NpO₂ and PuO₂, the gap in r²SCAN+U was 0.9 to 1.4 eV too narrow (against the measured gaps in McCleskey et al., J. Appl. Phys. 113, 013515, 2013).", "With spin–orbit coupling a gap in r²SCAN+U is usually too narrow, so it needn't be nearer the real one than the gap without.", "r²SCAN+U can choose the wrong magnetic order, or give one to a crystal that really has none."], "caution": "Some of these results are doubtful; see the notes after them.", "values": {"formation_energy_eV_per_atom": -2.113, "energy_above_hull_meV_per_atom": 12, "band_gap_eV": 1.87, "gap_is_direct": false, "least_direct_gap_eV": 1.96, "density_g_per_cm3": 3.79, "volume_Å3_per_atom": 36.67, "magnetic_order": "ferromagnetic", "kind_of_order_is_decided_in_this_method": false, "net_moment_μB_per_formula_unit": 5.0, "band_gap_with_spin_orbit_eV": 1.75, "dimensions_of_bonding": 3, "is_polar": false, "nearest_neighbours_Å": {"Pu–Cl": 2.72, "In–Cl": 3.1, "Cs–Cl": 3.5}, "neighbours": {"Cs": "8 Cl at 3.50 to 3.90 Å [1 more Cl at 4.40 Å]", "In": "6 Cl (2 at 3.10 and 4 at 3.14 Å) [InCl₆ octahedron, angles 87 to 93°]", "Pu": "6 Cl (2 at 2.72, 2 at 2.73 and 2 at 2.75 Å) [PuCl₆ octahedron]", "Cl1": "1 Pu at 2.75 Å, 1 In at 3.14 Å and 3 Cs (1 at 3.50, 1 at 3.78 and 1 at 3.86 Å)", "Cl2": "1 Pu at 2.73 Å, 1 In at 3.14 Å and 3 Cs (1 at 3.56, 1 at 3.80 and 1 at 3.90 Å)", "Cl3": "1 Pu at 2.72 Å, 1 In at 3.10 Å and 2 Cs at 3.53 Å"}, "lowest_mixture_of_other_formulas": [{"formula": "Cs3PuCl6", "space_group": "C2/c", "share_of_atoms": 0.625, "formation_energy_eV_per_atom": -2.399, "structure_is_by_analogy": true}, {"formula": "In2PuCl5", "space_group": "Pnma", "share_of_atoms": 0.3, "formation_energy_eV_per_atom": -1.728, "structure_is_from": "Alexandria"}, {"formula": "Cs3In2Cl9", "space_group": "R-3c", "share_of_atoms": 0.058, "formation_energy_eV_per_atom": -1.852, "structure_is_from": "the Materials Project"}, {"formula": "In", "share_of_atoms": 0.017}], "energy_above_that_mixture_meV_per_atom": 12}, "structure": {"cell": {"a": 7.795, "b": 8.288, "c": 13.67, "beta": 123.86}, "sites": [["Cs", "4e", 0.2292, 0.0643, 0.7508], ["In", "2a", 0, 0, 0], ["Pu", "2d", 0.5, 0, 0.5], ["Cl", "4e", 0.1729, 0.1823, 0.4612], ["Cl", "4e", 0.2801, 0.723, 0.459], ["Cl", "4e", 0.3444, 0.0209, 0.2662]], "relaxed_in": "r²SCAN+U (U = 1 eV on Pu)", "before_relaxation": {"source": "a calculated one from the Alexandria database", "space_group": "P2_1/c", "cell": {"a": 7.925, "b": 8.311, "c": 13.871, "beta": 124.57}, "sites": [["Cs", "4e", 0.2341, 0.0581, 0.7509], ["In", "2a", 0, 0, 0], ["Pu", "2d", 0.5, 0, 0.5], ["Cl", "4e", 0.1819, 0.1869, 0.4589], ["Cl", "4e", 0.2784, 0.7257, 0.4596], ["Cl", "4e", 0.3469, 0.0254, 0.2681]]}}, "notes_on_the_results": {"notes": ["Through its 6 Cl, In shares corners with 6 Pu. Through its 6 Cl, Pu shares corners with 6 In. That count leaves out Cs.", "The magnetic order is undecided, since the lowest states are too close to rank with confidence. The spins lie 7.8 Å or more apart and hardly couple, so they would be paramagnetic at all but the lowest temperatures.", "The gap depends on the order: in r²SCAN+U and on the same k-points, another state, with opposed spins and no net moment, has a gap that is 0.10 eV wider.", "Occupations of the f shells' natural orbitals, out of 1 for each spin, with U = 1 eV on Pu: Pu, majority 1.00, 0.99 × 4, 0.07 × 2 and minority 0.04 × 3, 0.02 × 2, 0.01, 0.00. These 5f orbitals are found without spin–orbit coupling, which would mix them, so the real states are combinations of them.", "The electrons with a U may settle in several states, and this is the lowest that a search found in this cell.", "The band gap is indirect, from the zone-boundary point k = (0.5, 0, 0) to Γ. Both edges of the gap belong to the majority spin. The least direct gap within one spin lies at the zone-boundary point k = (0.5, 0, 0). Here k is in the reciprocal axes of the conventional cell."]}, "run_times": {"relaxation_and_ground_state": ["The learned potential PET-OMat, first guess at the structure, which DFT may not use (20 atoms): 15 s on 4 vCPUs (AMD EPYC).", "r²SCAN+U single point, 9 runs (spin-polarised): from 14 s (40 atoms, 9 k-points, light settings) to 3.2 min (20 atoms, 18 k-points) on 16 vCPUs, summing to 8.7 min.", "r²SCAN+U single point, 3 runs (20 atoms, spin-polarised, light settings): from 71 s (8 k-points) to 2.0 min (16 k-points) on 4 vCPUs (Intel Xeon), summing to 4.5 min.", "r²SCAN+U search for the lowest filling of the orbitals, 2 runs (20 atoms, 4 k-points, spin-polarised, light settings): 89 s to 12 min each on 4 vCPUs (Intel Xeon).", "r²SCAN+U relaxation, 3 runs (20 atoms, spin-polarised): from 5.6 min to 9.4 min (both of those: 60 k-points, 2 steps) on 16 vCPUs (Intel Xeon), summing to 23 min.", "r²SCAN+U single point with band energies, 5 runs (20 atoms, spin-polarised): from 48 s (8 k-points, bands at 11 k-points) to 3.0 min (60 k-points, bands at 57 k-points) on 16 vCPUs (Intel Xeon), summing to 11 min.", "r²SCAN+U+SOC single point with band energies (20 atoms, 8 k-points, bands at 11 k-points): 5.1 min on 16 vCPUs (Intel Xeon).", "r²SCAN+U+SOC single point with band energies (20 atoms, 8 k-points, with a search for the band edges over many further k-points): 20 min on 32 vCPUs (Intel Xeon).", "Together these used 24 vCPU-hours."]}}